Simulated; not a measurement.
{"formula": "Mn3Fe", "space_group": "I4/mmm", "property": "optical response and colour of a metal", "method": {"name": "r²SCAN", "program": "dft", "known_error": "In our tests on 21 metals, its reflectance near 633 nm missed the measured one by 4 percentage points in the median, but by 19 to 28 in copper, TiN and AuAl₂, and in an earlier test by 38 in VN."}, "notes": ["The spectrum is that of independent particles, without local fields or spin–orbit coupling. The free electrons' damping isn't calculated, but taken as 0.1 eV. The transitions between bands are smeared by 0.1 eV, and their lifetimes, which would smooth peaks and dips, are left out.", "A reflectance is a flat surface's at normal incidence, and the colour is that of its mirror reflection in daylight. They and ε are means over polarisations. The film is free-standing and has that mean ε, and the sunlight is AM1.5G. The sphere is far smaller than the wavelength, and a value for a range is a mean over photon energy. The dip is the lowest clear local minimum from 390 to 750 nm, and its place is only rough.", "These are the figures of the magnetic order that is given, and can change much with that order. The plasma energy and colour can be far off if the moments are false.", "The lowest plasmon is taken as the first energy at which ε₁ rises through zero with an ε₂ under 2, or under 5 if that zero is sharp. The strongest peak of energy loss can lie far higher. Over 8 eV ε₁ often grazes zero, so the plasmon can be many eV wide, and another zero could have counted. Its energy hasn't been tested against measurement.", "The remaining notes are on the crystal's structure and ground state.", "r²SCAN puts the magnetic metals Cr, Fe and Co too low in energy beside many of their compounds, so one that has been made can seem unstable, most of all where that element is among its competing phases.", "r²SCAN can give a metal moments that are too large, or that the real one lacks, and can choose the wrong order.", "r²SCAN's large moments on Mn made several metals' volumes over 5% too large in our tests."], "caution": "The crystal's structure or ground state is in some doubt; see the notes after the results.", "structure": {"cell": {"a": 3.84, "c": 14.484}, "sites": [["Mn", "4c", 0, 0.5, 0], ["Mn", "4d", 0, 0.5, 0.25], ["Mn", "4e", 0, 0, 0.1264], ["Fe", "4e", 0, 0, 0.378]], "relaxed_in": "r²SCAN", "starting_structure": "a calculated one from the Alexandria database"}, "values": {"unscreened_plasma_energy_of_free_electrons_eV": 3.07, "least_unscreened_plasma_energy_over_polarisations_eV": 2.59, "polarisation_of_plasmon_and_onset": "across c", "lowest_plasmon_eV": 13.29, "interband_onset_eV": null, "reflectance_percent": {"450 nm": 55, "550 nm": 56, "633 nm": 57, "650 nm": 58}, "permittivity_at_633_nm": {"ε1": 0.64, "ε2": 26}, "dip_in_reflectance": {"wavelength_nm": 490, "reflectance_percent": 53}, "interband_ε2": {"0.5 eV": 36, "0.75 eV": 39, "1 eV": 35, "1.25 eV": 32, "1.5 eV": 33, "2 eV": 25, "3 eV": 19, "5 eV": 6.8}, "colour_CIELAB": {"L*": 80, "a*": 1, "b*": 1, "C*": 1}, "sunlight_absorbed_by_an_opaque_piece_percent": 42, "daylight_through_a_10_nm_film_percent": 19, "width_of_hyperbolic_range_eV": 0.0, "absorption_of_a_small_sphere_in_water_um2_per_um3": {"400 to 700 nm": 12, "700 to 1350 nm": 3.7}, "mean_interband_ε2_from_800_to_2500_nm": 35}, "ground_state": {"method": "r²SCAN", "program": "dft", "energy_above_hull_meV_per_atom": 57, "magnetic_order": "ferrimagnetic", "kind_of_order_is_decided_in_this_method": false}, "notes_on_the_results": {"notes": ["The free electrons' plasma energy is 3.07 eV (3.3 across c and 2.6 along c). The plasmon is given for light polarised across c, where the crystal conducts best. That polarisation's ε₁ first rises through zero at 0.50 eV, but with an ε₂ of 36 that is too damped to count as a plasmon. The lowest zero that is sharp, or has little loss, is the plasmon at 13.29 eV.", "For light polarised across c, the ε₂ of the transitions between bands is already over 1 at 0.3 eV, the lowest energy that is looked at, so no onset is given. A clear window, in which it stays under 1 just above the plasmon, is looked for only where the plasmon lies under 5 eV.", "The absorption of a small sphere of it in water has no strong, clear peak between 0.5 and 5 eV, but rises to 79 μm² per μm³ by 5 eV. The sphere's plasmon needs ε₁ near −3.5 and a small ε₂.", "From 2.14 eV to 2.48 eV, ε₁ is negative for one polarisation and positive for another, and that is the widest of several such stretches. But to count as hyperbolic it has to be larger in size than ε₂ in both, and no such range is 0.05 eV wide. Within that stretch it comes nearest at 2.34 eV, where ε is −2.5 + 21i across c and 3.2 + 25i along c.", "The remaining notes are on the crystal's structure and ground state.", "Another structure of this formula, one built by analogy with a form of FeNi₃, in space group P4/mmm, lies 8 meV per atom below the crystal.", "The magnetic order is undecided, since the lowest states are too close to rank with confidence."]}, "run_times": {"this_property": ["r²SCAN single point with independent-particle optics (8 atoms, 800 k-points, 74 empty bands, k·p interpolation between the k-points, spin-polarised): 45 min on 4 vCPUs (AMD EPYC)."]}}